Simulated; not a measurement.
{"formula": "CaCu2GaS4", "space_group": "I-42m", "property": "plasma frequency and Fermi velocity", "method": {"name": "r²SCAN", "program": "The DFT code and BoltzTraP2 26.3.1", "known_error": "In our tests on 28 metals, its plasma frequencies missed the measured ones by 13% in the median and were mostly too high, most of all in the magnets Fe and FeSn, at 1.7 and 2.6 times the measured."}, "notes": ["BoltzTraP2 interpolated the bands from 189 irreducible k-points. The sums over the Fermi surface are at 300 K, without spin–orbit coupling. The plasma frequency is Drude's, unscreened. All electrons are taken to have one mean free path λ, which isn't calculated. Correlations that make electrons heavier are left out.", "These are the figures of the magnetic order that is given, and can change much with that order."], "caution": "The crystal's structure or ground state is in some doubt; see the notes after the results.", "structure": {"cell": {"a": 6.326, "c": 7.528}, "sites": [["Ca", "2a", 0, 0, 0], ["Cu", "4d", 0, 0.5, 0.25], ["Ga", "2b", 0, 0, 0.5], ["S", "8i", 0.2077, 0.2077, 0.3274]], "relaxed_in": "r²SCAN", "starting_structure": "a calculated one from the Alexandria database"}, "values": {"plasma_frequency_eV": 1.67, "rms_fermi_velocity_1e5_m_per_s": 2.54, "resistivity_times_mean_free_path_1e-16_ohm_m2": 46.7, "lowest_plasma_frequency_eV": 0.63, "highest_plasma_frequency_eV": 2.0, "resistivity_times_mean_free_path_along_best_axis_1e-16_ohm_m2": 33.0, "resistivity_times_mean_free_path_along_worst_axis_1e-16_ohm_m2": 273}, "ground_state": {"method": "r²SCAN", "program": "dft", "energy_above_hull_meV_per_atom": 97, "magnetic_order": "antiferromagnetic", "kind_of_order_is_decided_in_this_method": false}, "notes_on_the_results": {"notes": ["The plasma frequency is 2.00 eV in the ab plane and 0.63 along c, with a root mean square of 1.67. On their own k-mesh, these sums have 0.31 states per eV and atom at the Fermi level.", "The resistivity times λ is 33.0 × 10⁻¹⁶ Ω m² in the ab plane and 273 along c, with a harmonic mean of 46.7.", "The remaining notes are on the crystal's structure and ground state.", "The magnetic order is undecided, since the lowest states are too close to rank with confidence. Only some starts reach its moments, and DFT often gives such a metal moments that the real one lacks, so this one's may not be real."]}, "run_times": {"this_property": ["r²SCAN single point with band energies, 5 runs (16 atoms, 288 k-points, spin-polarised): from 15 s (bands at 39 k-points) to 1.9 min (bands at 320 k-points) on 16 vCPUs, summing to 4.0 min.", "BoltzTraP2, band interpolation and Boltzmann transport, 3 runs (16 atoms, 8 bands): from 2 s (189 irreducible k-points) to 3 s (84 irreducible k-points) on 4 vCPUs (Intel Xeon), summing to 8 s.", "Together these used 65 vCPU-minutes."]}}